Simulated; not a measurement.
{"formula": "PdAuZn5", "space_group": "P4/mmm", "property": "orbital make-up of the electronic states", "method": {"name": "r²SCAN, with Löwdin's projections of the states", "program": "our DFT code", "known_error": "In our tests on 61 crystals, our DFT code and VASP agreed within 0.05 eV on a centre and 1 point on a share nine times in ten, but another choice of orbitals often changes a share by 10 to 60% of itself, and typically moves a centre by 0.1 eV, or by 0.3 for an early metal's d and 0.7 for a metal's p."}, "notes": ["Our DFT code projects the states on free atoms' orbitals, made orthogonal by Löwdin's method, and our own script averages over energy, so counts and shares are approximate.", "A shell's centre is the mean energy of the middle 80% of its filled states, over all its element's atoms, and its marks are the means around their 10% and 90% points. Its count includes its share of the bonds, so a formally empty shell has one too.", "In our tests against measurement (in arXiv:1505.05245 and arXiv:2007.11150), r²SCAN put the d states of Zn and Cd 1.6 to 3.2 eV too high.", "Energies are from the Fermi level, and states are counted down to −12 eV, or −17 for Zn 3d. A shell may have gaps between its marks, so its centre is a mean and needn't be a level. Weight in a distant band can pull a mark far out, and the centre too.", "Densities of states are of both spins, and are converged to about 5%, except beside narrow peaks and in dips. Those at the Fermi level are averaged over about 0.1 eV, so beside a steep edge they take in its tail.", "These states are calculated without spin–orbit coupling, which would split Au 5d."], "caution": "Some of these results are doubtful; see the notes after them.", "values": {"filled_shells": {"Pd 4d": {"electrons_per_atom": 9.6, "centre_eV": -3.64, "lower_mark_eV": -5.6, "upper_mark_eV": -2.5}, "Au 5d": {"electrons_per_atom": 9.8, "centre_eV": -5.25, "lower_mark_eV": -7.2, "upper_mark_eV": -4.0}, "Zn 3d": {"electrons_per_atom": 10.0, "centre_eV": -7.71, "lower_mark_eV": -8.3, "upper_mark_eV": -7.0}}, "states_at_the_fermi_level_per_eV_per_atom": 0.29, "mean_states_per_eV_per_atom_in_ranges_from_the_fermi_level": {"−1.5 to 0 eV": 0.27, "−0.3 to 0 eV": 0.26, "0 to 0.3 eV": 0.32, "0 to 1.5 eV": 0.28}, "shares_at_the_fermi_level_percent": {"Pd 4d": 8, "Au 5d": 2, "Zn 3d": 1, "the rest": 88}, "states_at_the_fermi_level_per_eV_per_atom_of_its_element": {"Pd 4d": 0.16, "Au 5d": 0.04, "Zn 3d": 0.006}}, "structure": {"cell": {"a": 4.469, "c": 5.539}, "sites": [["Pd", "1a", 0, 0, 0], ["Au", "1d", 0.5, 0.5, 0.5], ["Zn", "1b", 0, 0, 0.5], ["Zn", "4i", 0, 0.5, 0.2324]], "relaxed_in": "r²SCAN", "starting_structure": "a calculated one from the Alexandria database"}, "ground_state": {"method": "r²SCAN", "program": "our DFT code", "energy_above_hull_meV_per_atom": 70, "magnetic_order": "none"}, "notes_on_the_results": {"notes": ["Within 1.5 eV of the Fermi level the density of states, per eV and atom and averaged over about 0.1 eV, is highest (0.33) at +0.15 eV. Within 1.5 eV of the Fermi level it is lowest (0.25) at −0.25 eV.", "The rest of the states lies in shells that aren't named, such as most elements' outer s, or in no orbital, as between the atoms. At the Fermi level it is so large that the named shells are a poor description. Most metals' empty p shells aren't projected on, so their neighbours' counts and shares take in part of that weight."]}, "run_times": {"this_property": ["Our DFT code, r²SCAN single point with density of states (7 atoms, 448 k-points, 2,700-point k-mesh for the density of states): 37 s on 4 vCPUs (AMD EPYC)."]}}